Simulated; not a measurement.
{"formula": "Ba2CeCu2S5", "space_group": "C2/m", "property": "band gap", "method": {"name": "HSE06, without phonons or spin–orbit coupling, but for the values that name the coupling", "program": "dft", "known_error": "In our three tests on gaps that end in an empty f level, HSE06 without spin–orbit coupling lay 0 to 1.1 eV above the measured optical gap."}, "notes": ["The change that spin–orbit coupling makes to the gap is from HSE06 made self-consistent with it.", "Coordinates of k are in the reciprocal axes of the conventional cell.", "The remaining notes are on the crystal's structure and ground state.", "r²SCAN leaves the 4f electron of trivalent Ce at the Fermi level, which can make an insulator a metal. A partly filled 4f shell has several states in r²SCAN, and a calculation can end in one that is up to 0.1 eV per atom above the lowest."], "caution": "The crystal's structure or ground state is in some doubt; see the notes after the results.", "values": {"band_gap_eV": 1.32, "gap_type": "indirect", "valence_top_at": "Γ", "conduction_bottom_at": "zone-boundary point k = (0.5, 0.5, 0)", "least_direct_gap_eV": 1.57, "least_direct_gap_at": "zone-boundary point k = (0, 0, 0.5)", "band_gap_with_spin_orbit_eV": 1.19, "least_direct_gap_with_spin_orbit_eV": 1.45}, "structure": {"cell": {"a": 13.632, "b": 4.094, "c": 9.367, "beta": 115.78}, "sites": [["Ba", "4i", 0.1771, 0, 0.6967], ["Ce", "2a", 0, 0, 0], ["Cu", "4i", 0.4479, 0, 0.7035], ["S", "2d", 0, 0.5, 0.5], ["S", "4i", 0.1437, 0, 0.3102], ["S", "4i", 0.3883, 0, 0.0672]], "relaxed_in": "r²SCAN", "starting_structure": "a guess, made by putting other elements into another crystal's structure, and relaxing or resizing it with learned potentials"}, "ground_state": {"method": "r²SCAN", "program": "dft", "energy_above_hull_meV_per_atom": 0, "band_gap_eV": 0.38, "magnetic_order": "none"}, "notes_on_the_results": {"notes": ["The remaining notes are on the crystal's structure and ground state.", "Its Ce comes out tetravalent, with no moment, which is doubtful in a compound without N, O, F or Cl: in our tests Ce was trivalent in all 30 such compounds that had a gap and a measured structure, though most of their formulas ask for that. So the real crystal, if it exists, may have moments on Ce, and then a narrower gap or none, whatever the method's usual error."]}, "run_times": {"this_property": ["HSE06 single point with band energies, 3 runs (10 atoms): from 1.9 min (36 k-points, bands at 6 k-points) to 6.4 min (81 k-points, bands at 8 k-points) on 16 vCPUs (Intel Xeon), summing to 12 min.", "r²SCAN+SOC single point with band energies (10 atoms, 54 k-points, with a search for the band edges over many further k-points): 36 s on 16 vCPUs (Intel Xeon).", "HSE06+SOC single point with band energies (10 atoms, 54 k-points, bands at 1 k-point): 27 min on 16 vCPUs (Intel Xeon).", "Together these used 10 vCPU-hours."]}}